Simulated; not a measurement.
{"formula": "Rh2TaSn", "space_group": "I4/mmm", "property": "Mössbauer parameters", "of": {"nucleus": "119Sn"}, "method": {"name": "r²SCAN", "program": "dft", "known_error": "In our tests its isomer shifts missed 27 measured ones by 0.12 mm/s on average, and its splittings were typically a quarter off, and too large for tin(II)."}, "notes": ["The parameters are for atoms at rest. Velocities are for the γ ray of 23.87 keV. The splitting has the sign of eQVzz, for the excited level's tabulated quadrupole moment Q of −132 mb (Stone, IAEA, INDC(NDS)-0833, 2021).", "The hyperfine field rests on the calculated magnetic order, leaves out its orbital and dipolar parts, and isn't given as a value. At Sb in Pd₂MnSb it was 15% too large (Phys. Rev. C 13, OSTI 7362589).", "The isomer shift is against CaSnO₃ or SnO₂, from the density at the nucleus by a straight line that is fitted to the measured shifts of 27 sites. How well it ranks similar crystals hasn't been tested.", "Spin–orbit coupling is left out, which can move the gradients at and beside Ta and Sn. In our tests it moved some heavy elements' by next to nothing, and Bi's in Bi₂Se₃ by over half.", "The gradients are those of the magnetic state, whose order, uneven filling of the orbitals or slight distortion can give a site a gradient or an asymmetry that the structure's symmetry forbids."], "caution": "The crystal's structure or ground state is in some doubt; see the notes after the results.", "structure": {"cell": {"a": 4.117, "c": 7.584}, "sites": [["Rh", "4d", 0, 0.5, 0.25], ["Ta", "2a", 0, 0, 0], ["Sn", "2b", 0, 0, 0.5]], "relaxed_in": "r²SCAN", "starting_structure": "a calculated one from the Alexandria database"}, "values": {"sites": {"Sn": {"isomer_shift_mm_per_s": 1.24, "quadrupole_splitting_mm_per_s": -0.86, "Vzz_1e21_V_per_m2": 10.4, "asymmetry": 0, "Vzz_axis": "along c", "contact_hyperfine_field_T": null}}}, "ground_state": {"method": "r²SCAN", "program": "dft", "energy_above_hull_meV_per_atom": 80, "magnetic_order": "ferromagnetic", "kind_of_order_is_decided_in_this_method": false}, "notes_on_the_results": {"notes": ["At Sn the calculation gives a contact hyperfine field of +2.0 T, counted as positive along the crystal's net spin moment.", "By Löwdin's projections, Sn's valence shell holds 1.25 s and 2.99 p electrons, of which the p orbital along the axis of Vzz holds 0.95 electrons, and the two across it 1.02 each on average. These counts move charge from anions to cations, so they compare only between sites with like neighbours, and to about 0.03 electron. In our tests an imbalance of under 0.2 electron followed the gradient poorly. In a few test crystals an s electron was worth about +3.6 mm/s of shift, and a p electron −0.4.", "The remaining notes are on the crystal's structure and ground state.", "The magnetic order is undecided, since the lowest states are too close to rank with confidence. DFT often gives a metal weak moments that the real one lacks, so this one's may not be real."]}, "run_times": {"this_property": ["r²SCAN single point with electric field gradients, 2 runs (4 atoms, spin-polarised): 36 s (6,400 k-points) and 67 s (16,000 k-points) on 16 vCPUs (AMD EPYC).", "r²SCAN single point (4 atoms, 3,456 k-points, spin-polarised): 82 s on 4 vCPUs (Intel Xeon).", "Together these used 33 vCPU-minutes."]}}